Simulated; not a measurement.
{"formula": "CaFeCmO4", "space_group": "Cmc2_1", "property": "electric field gradients and quadrupole couplings", "method": {"name": "r²SCAN+U (U = 2.5 eV on Fe)", "program": "dft", "known_error": "In our tests on 74 crystals, none a known magnet or with a U, 83 quadrupole couplings lay typically 10% from the measured ones, but small ones can be far off, and in four salts with nearly degenerate d orbitals Fe's Mössbauer splittings were mostly 1.6 to 3 times too large."}, "notes": ["The gradients are for atoms at rest. Vzz is the tensor's principal value of largest size. A coupling is the size of eQVzz/h, for the isotope's tabulated quadrupole moment Q (Stone, IAEA, INDC(NDS)-0833, 2021). A site's number counts its element's sites in the structure's order.", "Spin–orbit coupling is left out, which can move the gradients at and beside Cm. In our tests it moved some heavy elements' by next to nothing, and Bi's in Bi₂Se₃ by over half.", "The gradients are those of the magnetic state, whose order, uneven filling of the orbitals or slight distortion can give a site a gradient or an asymmetry that the structure's symmetry forbids. Where it makes a site's atoms differ, the largest is given. An NQR line leaves out the hyperfine field of that order, which would split it.", "The remaining notes are on the crystal's structure and ground state.", "Nearly all the compounds of Cm from which the hull is built are copies of like elements' compounds, so a missing competing phase is likelier than usual.", "In our tests on oxides, the gap in r²SCAN with a U missed measured ones by 0.5 eV on average, and was about as often too wide as too narrow.", "r²SCAN+U can choose the wrong magnetic order, or give one to a crystal that really has none."], "caution": "Some of these results are doubtful; see the notes after them.", "values": {"sites": {"Ca": {"Vzz_1e21_V_per_m2": -2.87, "asymmetry": 0.92, "isotope": "43Ca", "quadrupole_coupling_size_MHz": 2.83, "highest_NQR_line_MHz": 0.552}, "Fe": {"Vzz_1e21_V_per_m2": 4.75, "asymmetry": 0.47}, "Cm": {"Vzz_1e21_V_per_m2": null}, "O1": {"Vzz_1e21_V_per_m2": -2.96, "asymmetry": 0.24, "Vzz_axis": "at 85° to its shortest bond (to Fe)", "isotope": "17O", "quadrupole_coupling_size_MHz": 1.83, "highest_NQR_line_MHz": 0.544}, "O2": {"Vzz_1e21_V_per_m2": 0.8, "asymmetry": 0.86, "Vzz_axis": "towards a neighbouring Fe", "isotope": "17O", "quadrupole_coupling_size_MHz": 0.492, "highest_NQR_line_MHz": 0.133}, "O3": {"Vzz_1e21_V_per_m2": 3.36, "asymmetry": 0.67, "Vzz_axis": "at 15° to its shortest bond (to Fe)", "isotope": "17O", "quadrupole_coupling_size_MHz": 2.08, "highest_NQR_line_MHz": 0.582}}}, "structure": {"cell": {"a": 5.375, "b": 11.9, "c": 5.584}, "sites": [["Ca", "4a", 0, 0.1055, 0], ["Fe", "4a", 0, 0.2448, 0.4805], ["Cm", "4a", 0, 0.3911, 0.9648], ["O", "4a", 0, 0.0788, 0.4159], ["O", "4a", 0, 0.4258, 0.5554], ["O", "8b", 0.2494, 0.2288, 0.7336]], "relaxed_in": "r²SCAN+U (U = 2.5 eV on Fe)", "starting_structure": "a guess, made by putting other elements into another crystal's structure, with its cell estimated from like compounds, by learned potentials and a fit to DFT's volumes"}, "ground_state": {"method": "r²SCAN+U", "program": "dft", "energy_above_hull_meV_per_atom": 51, "magnetic_order": "antiferromagnetic"}, "notes_on_the_results": {"notes": ["In 10²¹ V/m², Vzz comes out as −37.5 (asymmetry 0.55) at Cm. That isn't given as a value, since the f shell may be partly filled, and this calculation can't be relied on for which of its orbitals are filled.", "By Löwdin's projections, O1's p orbital along the axis of Vzz holds 1.73 electrons, and the two across it 1.67 each on average; O2's p orbital along the axis of Vzz holds 1.66 electrons, and the two across it 1.67 each on average; O3's p orbital along the axis of Vzz holds 1.67 electrons, and the two across it 1.72 each on average. These counts move charge from anions to cations, so they compare only between sites with like neighbours, and to about 0.03 electron. In our tests an imbalance of under 0.2 electron followed the gradient poorly.", "Where the asymmetry is near 1, Vzz's sign and axis say little."]}, "run_times": {"this_property": ["r²SCAN+U single point with electric field gradients (14 atoms, 240 k-points, spin-polarised): 55 s on 16 vCPUs (Intel Xeon).", "r²SCAN+U single point (14 atoms, 240 k-points, spin-polarised): 67 s on 16 vCPUs (Intel Xeon).", "Together these used 33 vCPU-minutes."]}}